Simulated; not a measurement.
{"formula": "CrVO3", "space_group": "R3c", "property": "band gap and magnetic moments under pressure", "method": {"name": "r²SCAN+U (U = 1 eV on Cr and 1 eV on V), from cells of slightly less and more volume with the shape and atoms relaxed, at 0 K", "program": "dft", "known_error": "In our tests of r²SCAN on nine mostly stiff crystals without moments, the gap's dE/d ln V was on average 1.0 eV from the measured one and its dE/dP 7 meV per GPa, though a soft crystal's error per GPa can be many times that, and those tests say nothing of a magnet's slopes."}, "notes": ["The remaining notes are on the crystal's structure and ground state.", "In our tests on oxides, the gap in r²SCAN with a U missed measured ones by 0.5 eV on average, and was about as often too wide as too narrow.", "r²SCAN+U can choose the wrong magnetic order, or give one to a crystal that really has none."], "caution": "The crystal's structure or ground state is in some doubt; see the notes after the results.", "structure": {"cell": {"a": 4.991, "c": 13.795}, "sites": [["Cr", "6a", 0, 0, 0], ["V", "6a", 0, 0, 0.1975], ["O", "18b", 0.0052, 0.3093, 0.0968]], "relaxed_in": "r²SCAN+U (U = 1 eV on Cr and 1 eV on V)", "starting_structure": "a calculated one from the Materials Project"}, "values": {"gap_slope_with_pressure_meV_per_GPa": -5.2, "gap_slope_with_log_volume_eV": 1.19, "least_direct_gap_slope_with_log_volume_eV": 1.08, "log_moment_slope_with_log_volume": 0.32, "hydrostatic_bulk_modulus_GPa": 229}, "ground_state": {"method": "r²SCAN+U", "program": "dft", "energy_above_hull_meV_per_atom": 8, "band_gap_eV": 1.54, "magnetic_order": "antiferromagnetic", "kind_of_order_is_decided_in_this_method": false}, "notes_on_the_results": {"notes": ["With 2% less and more volume (steps of 0.02 in ln V), and the shape and atoms relaxed, in the same magnetic order, the pressure changes by +4.77 and −4.38 GPa, which is a bulk modulus of 229 GPa. Each 1% of volume changes a by 0.34% and c by 0.32%.", "The r²SCAN+U gap changes by −24 meV when squeezed and by +23 meV when stretched, so dE/d ln V is 1.19 eV and dE/dP is −5.2 meV per GPa.", "The least direct gap changes by −22 meV when squeezed and by +21 meV when stretched, so its dE/d ln V is 1.08 eV and its dE/dP is −4.7 meV per GPa.", "The integral of the spin density's size, which is 0.98 μB per atom, changes by −0.64% when squeezed and by +0.63% when stretched, so d ln m/d ln V is 0.32.", "The remaining notes are on the crystal's structure and ground state.", "The magnetic order is undecided, since the runs disagree on how the lowest states rank.", "In rougher runs, whose k-points may differ, another magnetic order has nearly the lowest one's energy, and a gap in r²SCAN+U that is about 0.7 eV narrower."]}, "run_times": {"this_property": ["r²SCAN+U relaxation in a fixed cell, 5 runs (10 atoms, 432 k-points, spin-polarised): from 13 s (1 step) to 32 s (3 steps) on 16 vCPUs, summing to 1.7 min.", "r²SCAN+U single point with band energies, 3 runs (10 atoms, 432 k-points, bands at 46 k-points, spin-polarised): 14 s each on 16 vCPUs (AMD EPYC), summing to 42 s.", "Together these used 38 vCPU-minutes."]}}